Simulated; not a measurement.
{"formula": "ScHf2Ga2", "space_group": "P4/mbm", "property": "relaxed structure and formation energy", "method": {"name": "r²SCAN", "program": "dft", "known_error": "On alloys and other crystals with few anions or none in our tests, it missed measured formation enthalpies by 0.05 eV per atom and volumes by 1.5% on average. Its competing phases and elements may have used any of our builds. Put on one zero, their energies agreed within 0.13 meV per atom in nine of ten, but about one magnetic run in fifty ended in another state."}, "notes": ["A learned potential took the relaxation's first steps, and DFT finished it. No distortion of lower symmetry was looked for, except any that an order of spins or orbitals brings, so the crystal may be unstable against one.", "The values with spin–orbit coupling rest on a further run, with no atom moved and the spins started along c. All the others leave it out.", "The hull is built from a list of measured and predicted phases of these elements, in the same method. Most of those were relaxed by a learned potential and then loosely by DFT, which in a few left the potential's cell as it was.", "In our tests the cohesive energies of 22 transition metals missed by 0.4 eV per atom on average, and a compound carries its elements' errors in proportion.", "The states at the Fermi level are averaged over about 0.1 eV.", "The formation energy is relative to hcp Sc (ferromagnetic in r²SCAN, unlike the real metal; the moments lower that metal by about 40 meV per Sc atom), hcp Hf and α-Ga.", "Our list of phases has no other structure of this formula, so none was compared."], "caution": "Some of these results are doubtful; see the notes after them.", "values": {"formation_energy_eV_per_atom": -0.514, "energy_above_hull_meV_per_atom": 55, "cohesive_energy_eV_per_atom": 5.0, "band_gap_eV": 0.0, "states_at_fermi_level_per_eV_per_atom": 0.69, "unenhanced_sommerfeld_coefficient_mJ_per_K2_per_mol_of_atoms": 1.63, "density_g_per_cm3": 9.26, "volume_Å3_per_atom": 19.43, "magnetic_order": "ferromagnetic", "kind_of_order_is_decided_in_this_method": true, "net_moment_μB_per_formula_unit": 1.12, "formation_energy_with_spin_orbit_eV_per_atom": -0.516, "band_gap_with_spin_orbit_eV": 0.0, "states_at_fermi_level_with_spin_orbit_per_eV_per_atom": 0.7, "dimensions_of_bonding": 3, "is_polar": false, "nearest_neighbours_Å": {"Ga–Ga": 2.52, "Hf–Ga": 2.78, "Sc–Ga": 2.85}, "neighbours": {"Sc": "4 Ga at 2.85 Å and 8 Hf at 3.25 Å [distorted cuboctahedron]", "Hf": "6 Ga (2 at 2.78 and 4 at 2.88 Å), 4 Sc at 3.25 Å and 7 Hf (1 at 3.56, 4 at 3.75 and 2 at 3.76 Å)", "Ga": "1 Ga at 2.52 Å, 6 Hf (2 at 2.78 and 4 at 2.88 Å) and 2 Sc at 2.85 Å"}, "shortest_distances_of_other_pairs_Å": {"Sc–Sc": 3.76}, "lowest_mixture_of_other_formulas": [{"formula": "Hf5Ga3", "space_group": "P6_3/mcm", "share_of_atoms": 0.533, "formation_energy_eV_per_atom": -0.513, "structure_is_from": "the Materials Project"}, {"formula": "Sc3Ga2", "space_group": "I4/mcm", "share_of_atoms": 0.333, "formation_energy_eV_per_atom": -0.643, "structure_is_from": "the Materials Project"}, {"formula": "HfGa", "space_group": "I4_1/amd", "share_of_atoms": 0.133, "formation_energy_eV_per_atom": -0.604, "structure_is_by_analogy": true}], "energy_above_that_mixture_meV_per_atom": 55}, "structure": {"cell": {"a": 7.188, "c": 3.76}, "sites": [["Sc", "2a", 0, 0, 0], ["Hf", "4h", 0.1752, 0.6752, 0.5], ["Ga", "4g", 0.3762, 0.8762, 0]], "relaxed_in": "r²SCAN", "before_relaxation": {"source": "a calculated one from the Alexandria database", "space_group": "P4/mbm", "cell": {"a": 7.207, "c": 3.788}, "sites": [["Sc", "2a", 0, 0, 0], ["Hf", "4h", 0.1741, 0.6741, 0.5], ["Ga", "4g", 0.3748, 0.8748, 0]]}}, "notes_on_the_results": {"notes": ["The HfGa in the mixture lies 29 meV per atom below a measured form, which is in space group Pbcm (COD 1522450).", "DFT often gives a metal weak moments that the real one lacks, so this one's may not be real."]}, "run_times": {"relaxation_and_ground_state": ["The learned potential PET-MAD, first guess at the structure, which DFT may not use (10 atoms): 9 s on 4 vCPUs (AMD EPYC).", "r²SCAN single point, 6 runs (10 atoms): from 7 s (160 k-points, light settings) to 22 s (448 k-points) on 4 vCPUs (AMD EPYC), summing to 81 s.", "r²SCAN single point, 12 runs (spin-polarised): from 10 s to 32 s (both of those: 20 atoms, 96 k-points, light settings) on 16 vCPUs (AMD EPYC), summing to 3.8 min.", "r²SCAN relaxation, 3 runs (10 atoms, 4 steps): from 14 s (448 k-points) to 27 s (448 k-points, spin-polarised) on 16 vCPUs (AMD EPYC), summing to 56 s.", "r²SCAN single point with band energies (10 atoms, 448 k-points, bands at 138 k-points, spin-polarised): 22 s on 16 vCPUs (AMD EPYC).", "r²SCAN single point with density of states (10 atoms, 108 k-points, 864-point k-mesh for the density of states, spin-polarised): 15 s on 16 vCPUs (AMD EPYC).", "r²SCAN+SOC single point with density of states (10 atoms, 108 k-points, 864-point k-mesh for the density of states): 44 s on 16 vCPUs (AMD EPYC).", "Together these used 1.7 vCPU-hours."]}}